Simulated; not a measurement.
{"formula": "In4Te3Se", "space_group": "P2/c", "property": "relaxed structure and formation energy", "method": {"name": "r²SCAN+rVV10", "program": "dft", "known_error": "On compounds with a large volume per atom in our tests, it missed measured formation enthalpies by 0.06 eV per atom and volumes by 1.7% on average. Its competing phases and elements may have used any of our builds. Put on one zero, their energies agreed within 0.13 meV per atom in nine of ten, but about one magnetic run in fifty ended in another state."}, "notes": ["A learned potential took the relaxation's first steps, and DFT finished it. No distortion of lower symmetry was looked for, except any that an order of spins or orbitals brings, so the crystal may be unstable against one.", "The values with spin–orbit coupling rest on a further run, with no atom moved. All the others leave it out.", "The hull is built from a list of measured and predicted phases of these elements, in the same method. Most of those were relaxed by a learned potential and then loosely by DFT, which in a few left the potential's cell as it was.", "The states at the Fermi level are averaged over about 0.1 eV.", "A label such as In1 counts that element's sites, in the structure's order.", "The formation energy is relative to fcc In, trigonal Te and trigonal Se.", "Our list of phases has no other structure of this formula, so none was compared."], "values": {"formation_energy_eV_per_atom": -0.424, "energy_above_hull_meV_per_atom": 68, "cohesive_energy_eV_per_atom": 3.02, "band_gap_eV": 0.0, "states_at_fermi_level_per_eV_per_atom": 0.46, "unenhanced_sommerfeld_coefficient_mJ_per_K2_per_mol_of_atoms": 1.09, "density_g_per_cm3": 6.73, "volume_Å3_per_atom": 28.4, "magnetic_order": "none", "formation_energy_with_spin_orbit_eV_per_atom": -0.419, "band_gap_with_spin_orbit_eV": 0.0, "states_at_fermi_level_with_spin_orbit_per_eV_per_atom": 0.47, "dimensions_of_bonding": 3, "is_polar": false, "nearest_neighbours_Å": {"In–Se": 2.96, "In–Te": 3.03}, "neighbours": {"In1": "1 Se at 2.98 Å and 5 Te at 3.03 to 3.13 Å [InSeTe₅ octahedron]", "In2": "2 Se at 2.96 and 2.97 Å and 4 Te at 3.03 to 3.15 Å [InSe₂Te₄ octahedron]", "Te1": "6 In (2 at 3.03, 2 at 3.11 and 2 at 3.13 Å)", "Te2": "6 In (2 at 3.03, 2 at 3.05 and 2 at 3.15 Å)", "Te3": "6 In (2 at 3.05, 2 at 3.07 and 2 at 3.08 Å)", "Se": "6 In (2 at 2.96, 2 at 2.97 and 2 at 2.98 Å)"}, "lowest_mixture_of_other_formulas": [{"formula": "InTe", "space_group": "R3m", "share_of_atoms": 0.75, "formation_energy_eV_per_atom": -0.439, "structure_is_by_analogy": true}, {"formula": "InSe", "space_group": "R3m", "share_of_atoms": 0.25, "formation_energy_eV_per_atom": -0.654, "structure_is_from": "the Materials Project"}], "energy_above_that_mixture_meV_per_atom": 68}, "structure": {"cell": {"a": 7.467, "b": 8.645, "c": 7.48, "beta": 109.75}, "sites": [["In", "4g", 0.2539, 0.1325, 0.0078], ["In", "4g", 0.2627, 0.3811, 0.497], ["Te", "2e", 0, 0.1256, 0.25], ["Te", "2e", 0, 0.6235, 0.25], ["Te", "2f", 0.5, 0.8735, 0.25], ["Se", "2f", 0.5, 0.3775, 0.25]], "relaxed_in": "r²SCAN+rVV10", "before_relaxation": {"source": "a calculated one from the Alexandria database", "space_group": "P2/c", "cell": {"a": 7.563, "b": 8.849, "c": 7.564, "beta": 110.31}, "sites": [["In", "4g", 0.2536, 0.1326, 0.0076], ["In", "4g", 0.2624, 0.3811, 0.497], ["Te", "2e", 0, 0.126, 0.25], ["Te", "2e", 0, 0.6227, 0.25], ["Te", "2f", 0.5, 0.8727, 0.25], ["Se", "2f", 0.5, 0.3786, 0.25]]}}, "notes_on_the_results": {"notes": ["Through its 5 Te and 1 Se, In1 shares edges with 12 In, and corners with 6 In (In–Se/Te–In 178°). Through its 4 Te and 2 Se, In2 shares edges with 12 In, and corners with 6 In (In–Se/Te–In 178 to 179°).", "No moments survive from a start with parallel spins."]}, "run_times": {"relaxation_and_ground_state": ["The learned potential PET-MAD, first guess at the structure, which DFT may not use (16 atoms): 11 s on 4 vCPUs (Intel Xeon).", "r²SCAN+rVV10 single point, 4 runs (16 atoms): from 7 s (72 k-points, light settings) to 17 s (72 k-points, spin-polarised, light settings) on 16 vCPUs, summing to 49 s.", "r²SCAN+rVV10 relaxation (16 atoms, 90 k-points, 5 steps): 23 s on 16 vCPUs (AMD EPYC).", "r²SCAN+rVV10 single point with band energies (16 atoms, 120 k-points, bands at 174 k-points): 34 s on 16 vCPUs (Intel Xeon).", "r²SCAN+rVV10 single point with density of states (16 atoms, 40 k-points, 320-point k-mesh for the density of states): 57 s on 4 vCPUs (Intel Xeon 6975P-C).", "r²SCAN+rVV10+SOC single point with density of states (16 atoms, 40 k-points, 320-point k-mesh for the density of states): 5 s on one H100 GPU.", "Together these used 33 vCPU-minutes and 5 s of an H100."]}}